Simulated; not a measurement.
{"formula": "Mg2Si", "space_group": "Fm-3m", "property": "relaxed structure and ground state", "method": {"name": "optB88-vdW", "program": "VASP 6.6.1", "in_general": "The crystal is relaxed with density functional theory in VASP, a plane-wave PAW code, using optB88-vdW, a nonlocal van der Waals functional, with spin. DFT starts from a learned potential's guess (PET-MAD or PET-OMat) where that lies near the starting structure, and from the starting structure too where the guess goes far. A few collinear magnetic orders are tried wherever a moment survives, and the relaxation keeps the starting symmetry unless such an order lowers it. All this is at 0 K, for perfectly ordered crystals, without zero-point energy, spin–orbit coupling or a Hubbard U. VASP gives the energies, forces and stresses, and our own optimiser moves the atoms and the cell, with the stress corrected for the finite cutoff."}, "structure": {"cell": {"a": 6.351}, "sites": [["Mg", "8c", 0.25, 0.25, 0.25], ["Si", "4a", 0, 0, 0]], "relaxed_in": "optB88-vdW", "starting_structure": "a measured one from the Crystallography Open Database", "before_relaxation": {"space_group": "Fm-3m", "cell": {"a": 6.35}, "sites": [["Mg", "8c", 0.25, 0.25, 0.25], ["Si", "4a", 0, 0, 0]]}}, "values": {"volume_Å3_per_atom": 21.34, "density_g_per_cm3": 1.99, "formation_energy_eV_per_atom": -0.21, "band_gap_eV": 0.34, "least_direct_gap_eV": 1.92, "magnetic_order": "none"}, "measured": ["Measured at an unlisted temperature: a = 6.350 Å (Zeitschrift für Metallkunde 66, 605, 1975; COD 1537740). The relaxed volume is 0.1% larger."], "notes_on_the_results": {"notes": ["Relaxed Mg₂Si: space group Fm-3m, 3 atoms in the primitive cell, 21.34 Å³ per atom, 1.99 g/cm³", "Neighbours: Mg has 4 Si at 2.75 Å and 6 Mg at 3.18 Å. Si has 8 Mg at 2.75 Å [cube].", "Formation energy: −0.210 eV per atom, from hcp Mg (space group P6_3/mmc) and Si (space group Fd-3m).", "Magnetism: no moments survive from a start with parallel spins.", "Band gap (optB88-vdW): 0.34 eV, indirect, from Γ to X. The least direct gap is 1.92 eV, at Γ."]}, "run_times": {"this_calculation": ["VASP, optB88-vdW single point, 2 runs (3 atoms): 14 s (7×7×7 k-mesh) and 15 s (4×4×4 k-mesh, spin-polarised, light settings) on 16 vCPUs (AMD EPYC).", "The learned potential PET-OMat, finite-difference Hessian to precondition DFT's relaxation (3 atoms): 10 s on 4 vCPUs (AMD EPYC).", "VASP, optB88-vdW relaxation (3 atoms, 5×5×5 k-mesh, 2 steps): 19 s on 16 vCPUs (AMD EPYC).", "VASP, optB88-vdW single point with band energies (3 atoms, 7×7×7 k-mesh, bands at 101 k-points): 34 s on 16 vCPUs (Intel Xeon).", "Together these used 23 vCPU-minutes."]}}